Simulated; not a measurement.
{"formula": "CoPd9Pt2", "space_group": "P4/mmm", "property": "Bader charges", "method": {"name": "r²SCAN, with Bader's analysis of the density", "program": "our DFT code", "known_error": "In our tests on over 100 crystals, our DFT code's and VASP's mean charges of an element differed by 0.01 e in the median, and by about 0.3 e at most, in perchlorates, where our DFT code's match a calculation with all the electrons."}, "notes": ["Sites are numbered by element in the order of the structure's list, and are given only where an element's atoms differ by 0.05 e or more.", "A Bader charge is not an oxidation state: in a salt it's usually smaller, and in an alloy it also counts how the atoms share the space.", "Our own script averages the atoms' charges, and gives any maximum of the density on a bond between two like atoms of a non-metal or metalloid to those atoms.", "Electrons between the atoms, as in an electride, count as an atom's unless the density has a maximum there.", "The values leave out spin–orbit coupling.", "The remaining notes are on the crystal's structure and ground state.", "r²SCAN puts the magnetic metals Cr, Fe and Co too low in energy beside many of their compounds, so one that has been made can seem unstable, most of all where that element is among its competing phases.", "r²SCAN can give a metal moments that are too large, or that the real one lacks, and can choose the wrong order."], "values": {"mean_charges_e": {"Co": 0.61, "Pd": -0.02, "Pt": -0.23}, "charges_of_unlike_sites_e": {"Pd1": -0.16, "Pd2": 0.08, "Pd3": 0.06, "Pd4": -0.07}, "mean_basin_volumes_Å3": {"Co": 11.0, "Pd": 14.7, "Pt": 16.9}}, "structure": {"cell": {"a": 3.884, "c": 11.751}, "sites": [["Co", "1a", 0, 0, 0], ["Pd", "1c", 0.5, 0.5, 0], ["Pd", "2e", 0, 0.5, 0.5], ["Pd", "2h", 0.5, 0.5, 0.3285], ["Pd", "4i", 0, 0.5, 0.1605], ["Pt", "2g", 0, 0, 0.3331]], "relaxed_in": "r²SCAN", "starting_structure": "a calculated one from the Alexandria database"}, "ground_state": {"method": "r²SCAN", "program": "our DFT code", "energy_above_hull_meV_per_atom": 25, "magnetic_order": "ferromagnetic"}, "run_times": {"this_property": ["Our DFT code, r²SCAN single point with Bader charges (12 atoms, 486 k-points, spin-polarised): 45 s on 16 vCPUs (AMD EPYC)."]}}